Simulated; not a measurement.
{"formula": "CoCO3", "space_group": "R-3c", "property": "the elastic constants, and the bulk, shear and Young's moduli", "method": {"name": "small strains, starting from the crystal as relaxed in BEEF-vdW", "program": "VASP 6.6.1", "run_in": "BEEF-vdW", "as_run": ["VASP strained the relaxed crystal, in BEEF-vdW."], "by_quantity": ["bulk modulus: BEEF-vdW, Hill's mean"], "in_general": "The cell is strained slightly along each independent direction, its atoms are relaxed, and the elastic constants are read from the stresses, in the ground state's own method and magnetic order. The moduli are Hill's means for a dense polycrystal at 0 K. They say how a perfect crystal gives at first, and nothing of when it yields or breaks. Our DFT code, VASP or ABINIT gives the forces and stresses, and our own scripts fit the constants to them. Outside our DFT code they also relax the atoms, and they correct VASP's stress for its cutoff."}, "notes": ["VASP strained the relaxed crystal, in BEEF-vdW."], "values": {"bulk_modulus_in_GPa": 104, "shear_modulus_in_GPa": 48, "Young's_modulus_in_GPa": 126}, "structure": {"cell": {"a": 4.723, "c": 15.194}, "sites": [["Co", "6b", 0, 0, 0], ["C", "6a", 0, 0, 0.25], ["O", "18e", 0.2741, 0, 0.25]], "relaxed_in": "BEEF-vdW", "starting_structure": "a measured one from the Crystallography Open Database"}, "notes_on_the_results": {"notes": ["Elastic constants in GPa (atoms relaxed under strains of about 1%, x along a and y in the plane of a and b): C₁₁ = 210, C₁₂ = 94.3, C₁₃ = 60.4, C₃₃ = 130, C₄₄ = 40.1, C₁₄ = 7.6.", "A polycrystal, by Hill's mean: bulk modulus 104 GPa, shear modulus 48.4 GPa, Young's modulus 126 GPa, Poisson's ratio 0.30."]}, "run_times": {"this_calculation": ["The learned potential PET-OMat, finite-difference Hessian to precondition DFT's relaxation, 5 runs (10 atoms): 9 to 10 s each on 4 vCPUs (Intel Xeon), summing to 47 s.", "VASP, BEEF-vdW relaxation in a fixed cell for the elastic constants, 5 runs (10 atoms, 675 k-points, spin-polarised): from 5.8 min (2 steps) to 15 min (3 steps) on 16 vCPUs (AMD EPYC), summing to 57 min.", "Together these used 15 vCPU-hours."]}}